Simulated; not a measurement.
{"formula": "La6AuGa", "space_group": "I4/mmm", "property": "Mössbauer parameters", "of": {"nucleus": "197Au"}, "method": {"name": "r²SCAN", "program": "dft", "known_error": "Those of linear gold(I) were 11 to 38% too small, and those of square-planar gold(III) up to 1.9 mm/s off, most of all where the measured one is near zero."}, "notes": ["Spin–orbit coupling is left out, which can move the gradients at and beside Au. In our tests it moved some heavy elements' by next to nothing, and Bi's in Bi₂Se₃ by over half.", "The line was fitted to shifts from −1.47 to +2.45 mm/s, so one outside that range may be further off."], "structure": {"cell": {"a": 5.549, "c": 16.072}, "sites": [["La", "4e", 0, 0, 0.2785], ["La", "8g", 0, 0.5, 0.1061], ["Au", "2a", 0, 0, 0], ["Ga", "2b", 0, 0, 0.5]], "relaxed_in": "r²SCAN", "starting_structure": "a calculated one from the Alexandria database"}, "values": {"sites": {"Au": {"isomer_shift_mm_per_s": null, "quadrupole_splitting_mm_per_s": -0.65, "Vzz_1e21_V_per_m2": -6.09, "asymmetry": 0, "Vzz_axis": "along c"}}}, "ground_state": {"method": "r²SCAN", "program": "dft", "energy_above_hull_meV_per_atom": 71, "magnetic_order": null}, "notes_on_the_results": {"notes": ["The parameters are for atoms at rest. Velocities are for the γ ray of 77.3 keV. The splitting has the sign of eQVzz, for the ground level's tabulated quadrupole moment Q of +547 mb (Stone, IAEA, INDC(NDS)-0833, 2021).", "At Au the isomer shift comes out as +6.81 mm/s.", "By Löwdin's projections in the DFT code, Au's d orbitals hold 9.61 electrons, and dxy + dx²−y² − (dxz + dyz)/2 − dz² is 0.00, with z along the axis of Vzz. These counts move charge from anions to cations, so they compare only between sites with like neighbours, and to about 0.03 electron. A positive imbalance makes Vzz more positive, but uneven p orbitals, which aren't counted, often outweigh it.", "The isomer shift is against a source in Pt, from the density at the nucleus by a straight line that is fitted to the measured shifts of 12 sites. It misses those by nearly a fifth of their range, so the shift isn't given as a value."]}, "run_times": {"this_property": ["r²SCAN single point with electric field gradients (8 atoms, 1,728 k-points): 1.8 min on 4 vCPUs (Intel Xeon).", "r²SCAN single point with electric field gradients on a coarser k-mesh as a check (8 atoms, 800 k-points): 70 s on 4 vCPUs (Intel Xeon).", "r²SCAN single point (8 atoms, 392 k-points): 30 s on 4 vCPUs (AMD EPYC).", "Together these used 14 vCPU-minutes."]}}